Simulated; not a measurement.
{"formula": "Y2HfZn6", "space_group": "P6/mmm", "property": "magnetic ground state among collinear orders", "method": {"name": "r²SCAN", "program": "dft", "known_error": "On metals with no moment on V to Ni or in an f shell in our tests, it told rightly whether a magnet has a net moment or is an antiferromagnet in 4 of 7, gave moments to 7 of 18 that have no magnetic order, and made weak magnets' moments several times too large. Its competing phases and elements may have used any of our builds. Put on one zero, their energies agreed within 0.13 meV per atom in nine of ten, but about one magnetic run in fifty ended in another state."}, "notes": ["The moments are spins alone, and a site's is that within a sphere whose radius is about 0.4 of its atom's shortest bond.", "The values with spin–orbit coupling rest on a further run, with no atom moved and the spins started along c. All the others leave it out."], "caution": "Some of these results are doubtful; see the notes after them.", "structure": {"cell": {"a": 7.573, "c": 3.372}, "sites": [["Y", "2c", "1/3", "2/3", 0], ["Hf", "1a", 0, 0, 0], ["Zn", "6k", 0.3267, 0, 0.5]], "relaxed_in": "r²SCAN", "starting_structure": "a calculated one from the Alexandria database"}, "values": {"magnetic_order": "ferromagnetic", "kind_of_order_is_decided_in_this_method": true, "net_moment_μB_per_formula_unit": 0.57, "magnetisation_T": 0.039, "site_moments_μB": {"Y": 0.04, "Hf": 0.21}, "spin_polarisation_at_fermi_level_percent": -15, "with_spin_orbit": {"net_spin_moment_μB_per_formula_unit": 0.24}, "without_it_on_the_same_k_points": {"net_spin_moment_μB_per_formula_unit": 0.29}, "list_of_orders": [{"order": "parallel spins", "energy_meV_per_magnetic_atom": 0}, {"order": "spins opposed in 2/3 of the Hf–Hf pairs at 7.57 Å", "energy_meV_per_magnetic_atom": 7.4}, {"order": "no moments", "energy_meV_per_magnetic_atom": 18.6}]}, "ground_state": {"method": "r²SCAN", "program": "dft", "energy_above_hull_meV_per_atom": 42}, "notes_on_the_results": {"notes": ["By their coarse meshes of k-points, the list's energies can be several meV off.", "The polarisation is averaged over about 0.1 eV, and is negative since it favours the minority spin.", "DFT often gives a metal weak moments that the real one lacks, so this one's may not be real.", "This is the lowest state found from six collinear starts. The list's distances and energies, per Hf, are from rougher runs with fewer k-points, on the structure relaxed from parallel spins. With the full k-points, and relaxed only where that promised a gain, the best other state lies 8.5 meV per Hf higher.", "Its states at the Fermi level have no value with spin–orbit coupling, since the ground state and the further runs with it and without it don't all have the same net moment, which may or may not be the coupling's doing."]}}